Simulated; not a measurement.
{"formula": "BaSrIrO4", "space_group": "I4mm", "property": "electric field gradients and quadrupole couplings", "method": {"name": "r²SCAN", "program": "dft", "known_error": "These runs use the DFT code's usual PAW data, as the ground state did."}, "notes": ["The gradients are for atoms at rest. Vzz is the tensor's principal value of largest size. A coupling is the size of eQVzz/h, for the isotope's tabulated quadrupole moment Q (Stone, IAEA, INDC(NDS)-0833, 2021). A site's number counts its element's sites in the structure's order.", "Spin–orbit coupling is left out, which can move the gradients at and beside Ir. In our tests it moved some heavy elements' by next to nothing, and Bi's in Bi₂Se₃ by over half.", "The gradients are those of the magnetic state, whose order, uneven filling of the orbitals or slight distortion can give a site a gradient or an asymmetry that the structure's symmetry forbids. Where it makes a site's atoms differ, the largest is given. An NQR line leaves out the hyperfine field of that order, which would split it.", "The gradient at Ir depends on how its open d shell is filled, which spin–orbit coupling, left out here, can change. In our tests on four salts of Fe with nearly degenerate d orbitals, the splittings were mostly 1.6 to 3 times too large.", "The remaining notes are on the crystal's structure and ground state.", "Without a U, r²SCAN can turn an insulating oxide or halide with moments into a metal.", "The magnetic orders were compared without spin–orbit coupling, which is strong on Ir, and can change which is lowest.", "r²SCAN can give a metal moments that are too large, or that the real one lacks, and can choose the wrong order."], "caution": "Some of these results are doubtful; see the notes after them.", "structure": {"cell": {"a": 3.958, "c": 13.037}, "sites": [["Ba", "2a", 0, 0, 0], ["Sr", "2a", 0, 0, 0.2919], ["Ir", "2a", 0, 0, 0.6477], ["O", "2a", 0, 0, 0.4871], ["O", "2a", 0, 0, 0.8048], ["O", "4b", 0, 0.5, 0.1576]], "relaxed_in": "r²SCAN", "starting_structure": "a calculated one from the Alexandria database"}, "values": {"sites": {"Ba": {"Vzz_1e21_V_per_m2": -2.46, "asymmetry": 0.0, "isotope": "137Ba", "quadrupole_coupling_size_MHz": 14.0, "highest_NQR_line_MHz": 7.01}, "Sr": {"Vzz_1e21_V_per_m2": -1.43, "asymmetry": 0.0, "isotope": "87Sr", "quadrupole_coupling_size_MHz": 10.5, "highest_NQR_line_MHz": 1.76}, "Ir": {"Vzz_1e21_V_per_m2": -14.6, "asymmetry": 0.0, "Vzz_axis": "along c (towards a neighbouring O)", "isotope": "191Ir", "quadrupole_coupling_size_MHz": 287, "highest_NQR_line_MHz": 144}, "O1": {"Vzz_1e21_V_per_m2": 9.57, "asymmetry": 0.0, "isotope": "17O", "quadrupole_coupling_size_MHz": 5.92, "highest_NQR_line_MHz": 1.78}, "O2": {"Vzz_1e21_V_per_m2": 9.1, "asymmetry": 0.0, "isotope": "17O", "quadrupole_coupling_size_MHz": 5.64, "highest_NQR_line_MHz": 1.69}, "O3": {"Vzz_1e21_V_per_m2": 13.6, "asymmetry": 0.05, "isotope": "17O", "quadrupole_coupling_size_MHz": 8.39, "highest_NQR_line_MHz": 2.52}}}, "ground_state": {"method": "r²SCAN", "program": "dft", "energy_above_hull_meV_per_atom": 59, "magnetic_order": "ferromagnetic", "kind_of_order_is_decided_in_this_method": false}, "notes_on_the_results": {"notes": ["By Löwdin's projections in the DFT code, Ir's d orbitals hold 7.04 electrons, and dxy + dx²−y² − (dxz + dyz)/2 − dz² is −0.16, with z along the axis of Vzz. These counts move charge from anions to cations, so they compare only between sites with like neighbours, and to about 0.03 electron. A positive imbalance makes Vzz more positive, but uneven p orbitals, which aren't counted, often outweigh it.", "The gradient at Ir is less sure than the known error says.", "At Ba, Sr, O1, O2 and O3, a coarser mesh of k-points may change the gradient by up to a quarter, or by 0.04 × 10²¹ V/m² where it is small.", "The remaining notes are on the crystal's structure and ground state.", "The magnetic order is undecided, since the lowest states are too close to rank with confidence.", "Spin–orbit coupling takes the ground state's density of states at the Fermi level from 0.31 to 0.37 per eV per atom."]}, "run_times": {"this_property": ["r²SCAN single point with electric field gradients (7 atoms, 3,969 k-points, spin-polarised): 5.0 min on 4 vCPUs (Intel Xeon).", "r²SCAN single point with electric field gradients on a coarser k-mesh as a check (7 atoms, 1,944 k-points, spin-polarised): 62 s on 4 vCPUs (Intel Xeon).", "r²SCAN single point (7 atoms, 1,600 k-points, spin-polarised): 47 s on 16 vCPUs (AMD EPYC).", "Together these used 37 vCPU-minutes."]}}